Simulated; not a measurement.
{"series": "Si2H6* → 2 SiH3* on tetragonal MoSi₂(112)", "what_changes": "the layer that covers the face", "about": "These values are gathered from the members' own records, and the series may have further members that aren't given here. A pair of members is compared in the methods that have both. The methods disagree on it if two put it in opposite orders, each by more than any stated margin, and it's otherwise too close to tell if one is within that margin. Signs are counted likewise. A percentage is null where the mean size is within the margin. Agreement between methods doesn't show that they're right.", "quantities": [{"quantity": "the top above the free molecule, in eV", "methods_and_checks": ["Plane-wave PAW DFT. rev-vdW-DF2 made the structures and vibrations, from starts that learned potentials proposed, and r²SCAN+rVV10, optB88-vdW and RPBE are single points on those structures. optB88-vdW is close kin to rev-vdW-DF2, so their agreement shows little. RPBE has no dispersion, so it binds large fragments too weakly, to the slab and to each other. A star marks what is adsorbed. Energies are electronic, with no zero-point energy unless they say so. PET-MAD ran with D3 dispersion. A covered cell keeps its whole layer, and no barrier to getting through that is counted. Against 15 barriers of small molecules on Ru, Rh, Ir and NiAl, derived from measurements (three are those of functionals that match molecular beams, one of them RPBE), the mean absolute error was 0.41 eV (46% of the mean size) in rev-vdW-DF2, 0.50 (55%) in r²SCAN+rVV10, 0.35 (39%) in optB88-vdW and 0.16 (18%) in RPBE. On average rev-vdW-DF2 put the 7 from the gas 0.56 eV (77%) too low, the 5 splittings on the surface 0.29 eV (31%) too low and the 3 recombinations 0.28 eV (22%) too high. In rev-vdW-DF2, 29 differences between them of over 0.2 eV (0.87 on average) were 58% off, and 86% had the right sign. So rev-vdW-DF2 missed our pass mark (0.2 eV and 25%, with differences under 50% off and 85% right in sign). RPBE met it. Trends between faces are barely tested. No measured case had a halogen, a precursor or a large ligand, or was on Mo or a silicide. That check is of clean faces. Among spectators only two values were checked, water's binding among O on Ru and CO's barrier to burning among O on Rh (with 0.44 of a layer, against the measured 0.5), and the mean absolute error was 0.18 eV (20% of the mean size) in rev-vdW-DF2, 0.33 (37%) in r²SCAN+rVV10, 0.18 (21%) in optB88-vdW and 0.27 (30%) in RPBE. These are too few for a pass."], "members": [{"member": "none", "rev-vdW-DF2": 0.18, "r²SCAN+rVV10": 0.14, "optB88-vdW": 0.2, "RPBE": 0.94}, {"member": "C6H6*, 3 in the cell, or 1.8 a nm² (C6H6 is benzene, C6H6)", "note": "Its own record lists doubts.", "rev-vdW-DF2": 0.47, "r²SCAN+rVV10": 0.59, "optB88-vdW": 0.43, "RPBE": 1.51}, {"member": "(CH3)3CN*, 4 in the cell, or 2.4 a nm²", "rev-vdW-DF2": 0.97, "r²SCAN+rVV10": 0.91, "optB88-vdW": 0.93, "RPBE": 2.44}, {"member": "(Cp)*, 6 in the cell, or 3.6 a nm² (Cp is cyclopentadienyl, C5H5)", "note": "Its own record lists doubts. ", "rev-vdW-DF2": 1.29, "r²SCAN+rVV10": 1.25, "optB88-vdW": 1.23, "RPBE": 2.78}, {"member": "N(CH3)2*, 5 in the cell, or 4.0 a nm²", "note": "Its own record lists doubts.", "rev-vdW-DF2": 1.04, "r²SCAN+rVV10": 0.95, "optB88-vdW": 1.04, "RPBE": 2.74}, {"member": "Cl*, 6 in the cell, or 4.8 a nm²", "note": "Its own record lists doubts. ", "rev-vdW-DF2": 0.55, "r²SCAN+rVV10": 0.49, "optB88-vdW": 0.69, "RPBE": 2.04}, {"member": "I*, 7 in the cell, or 5.6 a nm²", "note": "Its own record lists doubts. ", "rev-vdW-DF2": 1.37, "r²SCAN+rVV10": 1.45, "optB88-vdW": 1.47, "RPBE": 3.16}, {"member": "Br*, 8 in the cell, or 6.5 a nm²", "note": "Its own record lists doubts. ", "rev-vdW-DF2": 1.37, "r²SCAN+rVV10": 1.37, "optB88-vdW": 1.36, "RPBE": 3.06}, {"member": "O*, 9 in the cell, or 7.3 a nm²", "note": "The reactants are still whole on both sides of this saddle, so it only changes how they're bound. Its own record lists doubts.", "rev-vdW-DF2": -0.04, "r²SCAN+rVV10": -0.02, "optB88-vdW": -0.05, "RPBE": 0.77}, {"member": "O*, 15 in the cell, or 12.1 a nm²", "note": "On the lowest proposed path DFT couldn't converge this step's saddle, so the barrier is only an estimate, which may be too high or too low. Its own record lists doubts. ", "rev-vdW-DF2": 1.49, "r²SCAN+rVV10": 1.56, "optB88-vdW": 1.48, "RPBE": 2.82}, {"member": "F*, 21 in the cell, or 16.9 a nm²", "note": "On the lowest proposed path DFT couldn't converge this step's saddle, so the barrier is only an estimate, which may be too high or too low. Its own record lists doubts. ", "rev-vdW-DF2": 3.63, "r²SCAN+rVV10": 3.97, "optB88-vdW": 3.34, "RPBE": 4.29}, {"member": "Si*, 21 in the cell, or 16.9 a nm²", "note": "Its own record lists doubts. ", "rev-vdW-DF2": 0.38, "r²SCAN+rVV10": 0.41, "optB88-vdW": 0.37, "RPBE": 1.2}], "agreement": {"margin": 0.05, "all methods but RPBE": {"on_each_member's_sign": {"agree": 11, "disagree": 0, "too_close_to_tell": 1}, "on_each_pair's_order": {"agree": 62, "disagree": 1, "too_close_to_tell": 3}}, "all methods": {"on_each_member's_sign": {"agree": 11, "disagree": 0, "too_close_to_tell": 1}, "on_each_pair's_order": {"agree": 59, "disagree": 3, "too_close_to_tell": 4}}, "r²SCAN+rVV10 against rev-vdW-DF2": {"on_each_member's_sign": {"agree": 11, "disagree": 0, "too_close_to_tell": 1}, "on_each_pair's_order": {"agree": 63, "disagree": 1, "too_close_to_tell": 2}, "mean_difference": 0.0308, "mean_absolute_difference_as_percent_of_the_mean_size": 7.4, "mean_absolute_difference_in_changes_between_members_as_percent_of_their_mean_size": 12.3}, "optB88-vdW against rev-vdW-DF2": {"on_each_member's_sign": {"agree": 11, "disagree": 0, "too_close_to_tell": 1}, "on_each_pair's_order": {"agree": 64, "disagree": 0, "too_close_to_tell": 2}, "mean_difference": -0.0175, "mean_absolute_difference_as_percent_of_the_mean_size": 5.7, "mean_absolute_difference_in_changes_between_members_as_percent_of_their_mean_size": 10.3}, "RPBE against rev-vdW-DF2": {"on_each_member's_sign": {"agree": 11, "disagree": 0, "too_close_to_tell": 1}, "on_each_pair's_order": {"agree": 61, "disagree": 2, "too_close_to_tell": 3}, "mean_difference": 1.25, "mean_absolute_difference_as_percent_of_the_mean_size": 117.8, "mean_absolute_difference_in_changes_between_members_as_percent_of_their_mean_size": 48.4}}}]}